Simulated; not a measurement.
{"formula": "Ga2O3", "space_group": "C2/m", "property": "relaxed structure and ground state", "method": {"name": "LAK", "program": "VASP 6.6.1", "in_general": "The crystal is relaxed with density functional theory in VASP, a plane-wave PAW code, using LAK, a meta-GGA functional, with spin. DFT starts from a learned potential's guess (PET-MAD or PET-OMat) where that lies near the starting structure, and from the starting structure too where the guess goes far. A few collinear magnetic orders are tried wherever a moment survives, and the relaxation keeps the starting symmetry unless such an order lowers it. All this is at 0 K, for perfectly ordered crystals, without zero-point energy, spin–orbit coupling, a Hubbard U or long-range dispersion forces. VASP gives the energies, forces and stresses, and our own optimiser moves the atoms and the cell, with the stress corrected for the finite cutoff."}, "structure": {"cell": {"a": 12.371, "b": 3.074, "c": 5.859, "beta": 103.79}, "sites": [["Ga", "4i", 0.0901, 0, 0.294], ["Ga", "4i", 0.3413, 0, 0.1863], ["O", "4i", 0.1629, 0, 0.6089], ["O", "4i", 0.1738, 0, 0.0644], ["O", "4i", 0.4961, 0, 0.7571]], "relaxed_in": "LAK", "starting_structure": "a measured one from the Crystallography Open Database", "before_relaxation": {"space_group": "C2/m", "cell": {"a": 12.214, "b": 3.037, "c": 5.798, "beta": 103.83}, "sites": [["Ga", "4i", 0.0905, 0, 0.2946], ["Ga", "4i", 0.3413, 0, 0.186], ["O", "4i", 0.1645, 0, 0.6098], ["O", "4i", 0.1733, 0, 0.0632], ["O", "4i", 0.4959, 0, 0.7566]]}}, "values": {"volume_Å3_per_atom": 10.82, "density_g_per_cm3": 5.75, "formation_energy_eV_per_atom": -2.145, "band_gap_eV": 3.02, "least_direct_gap_eV": 3.04, "magnetic_order": "none"}, "measured": ["Measured at 273 K: a = 12.214 Å, b = 3.037 Å, c = 5.798 Å and β = 103.83° (Åhman et al., Acta Crystallographica C, 1996; COD 2004987). The relaxed volume is 3.6% larger. In the measured cell, the relaxed fractional coordinates put every atom within 0.02 Å of its measured place."], "notes_on_the_results": {"notes": ["Relaxed Ga₂O₃: space group C2/m, 10 atoms in the primitive cell, 10.82 Å³ per atom, 5.75 g/cm³", "Neighbours: Ga1 has 4 O (3 at 1.85 and 1 at 1.88 Å) [GaO₄ tetrahedron, angles 106 to 119°]. Ga2 has 6 O (3 at 1.96, 1 at 2.02 and 2 at 2.10 Å) [GaO₆ octahedron, angles 81 to 103°]. O1 has 3 Ga (1 at 1.85 and 2 at 1.96 Å). O2 has 4 Ga (1 at 1.88, 1 at 2.02 and 2 at 2.10 Å). O3 has 3 Ga (2 at 1.85 and 1 at 1.96 Å). The shortest Ga–Ga distance is 3.07 Å.", "Formation energy: −2.145 eV per atom, from α-Ga (space group Cmce) and O₂ molecules.", "Magnetism: no moments survive from a start with parallel spins.", "Band gap (LAK): 3.02 eV, indirect, from a point near k = (1, 0.1, −0.5) to Γ. The least direct gap is 3.04 eV, at Γ. Here k is in the reciprocal axes of the conventional cell."]}, "run_times": {"this_calculation": ["VASP, LAK single point, 2 runs (10 atoms): 2.0 min (60 k-points, spin-polarised, light settings) and 4.7 min (200 k-points) on 4 vCPUs (Intel Xeon).", "The learned potential PET-OMat, finite-difference Hessian to precondition DFT's relaxation (10 atoms): 11 s on 4 vCPUs (AMD EPYC).", "VASP, LAK relaxation (10 atoms, 60 k-points, 5 steps): 2.4 min on 16 vCPUs (AMD EPYC).", "VASP, LAK single point with band energies (10 atoms, 96 k-points, bands at 228 k-points): 3.0 min on 16 vCPUs (AMD EPYC).", "Together these used 1.9 vCPU-hours."]}}